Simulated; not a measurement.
{"formula": "LaSb2O6", "space_group": "P-31m", "property": "optical response and colour of a metal", "method": {"name": "r²SCAN", "program": "dft", "known_error": "In our tests on 21 metals, its reflectance near 633 nm missed the measured one by 4 percentage points in the median, but by 19 to 28 in copper, TiN and AuAl₂, and in an earlier test by 38 in VN."}, "notes": ["The spectrum is that of independent particles, without local fields or spin–orbit coupling. The free electrons' damping isn't calculated, but taken as 0.1 eV. The transitions between bands are smeared by 0.1 eV, and their lifetimes, which would smooth peaks and dips, are left out.", "A reflectance is a flat surface's at normal incidence, and the colour is that of its mirror reflection in daylight. They and ε are means over polarisations. The film is free-standing and has that mean ε, and the sunlight is AM1.5G. The sphere is far smaller than the wavelength, and a value for a range is a mean over photon energy.", "r²SCAN misplaces the f levels of La, so the transitions from or to them are unreliable.", "The lowest plasmon is taken as the first energy at which ε₁ rises through zero with an ε₂ under 2, or under 5 if that zero is sharp. The strongest peak of energy loss can lie far higher."], "caution": "The crystal's structure or ground state is in some doubt; see the notes after the results.", "structure": {"cell": {"a": 5.469, "c": 5.147}, "sites": [["La", "1a", 0, 0, 0], ["Sb", "2d", "1/3", "2/3", 0.5], ["O", "6k", 0.3684, 0, 0.285]], "relaxed_in": "r²SCAN", "starting_structure": "a calculated one from the Open Quantum Materials Database"}, "values": {"unscreened_plasma_energy_of_free_electrons_eV": 1.92, "least_unscreened_plasma_energy_over_polarisations_eV": 0.16, "polarisation_of_plasmon_and_onset": "across c", "lowest_plasmon_eV": 1.04, "interband_onset_eV": 1.77, "width_of_clear_window_above_plasmon_eV": 0.72, "reflectance_percent": {"450 nm": 16, "550 nm": 11, "633 nm": 13, "650 nm": 13}, "permittivity_at_633_nm": {"ε1": 4.0, "ε2": 1.4}, "interband_ε2": {"0.5 eV": 0.0, "0.75 eV": 0.07, "1 eV": 0.24, "1.25 eV": 0.33, "1.5 eV": 0.11, "2 eV": 1.4, "3 eV": 1.8, "5 eV": 1.6}, "colour_CIELAB": {"L*": 42, "a*": 1, "b*": -8, "C*": 8}, "sunlight_absorbed_by_an_opaque_piece_percent": 83, "daylight_through_a_10_nm_film_percent": 87, "width_of_hyperbolic_range_eV": 0.66, "absorption_of_a_small_sphere_in_water_um2_per_um3": {"400 to 700 nm": 7.0, "700 to 1350 nm": 3.0}, "mean_interband_ε2_from_800_to_2500_nm": 0.17}, "ground_state": {"method": "r²SCAN", "program": "dft", "energy_above_hull_meV_per_atom": 153, "magnetic_order": "none"}, "notes_on_the_results": {"notes": ["The free electrons' plasma energy is 1.92 eV (2.3 across c and 0.2 along c). The plasmon is given for light polarised across c, where the crystal conducts best. With the transitions between bands, the lowest plasmon lies at 1.04 eV, where that polarisation's ε₁ rises through zero and ε₂, with the free electrons' part, is 0.84. By axis, the lowest plasmons are: 1.04 eV across c and none under 8 eV along c.", "Up to 8 eV, the mean ε₂ of the transitions between bands has 5 peaks, of which the lowest in energy and the most prominent are 0.36 at 1.2 eV, 2.4 at 2.8 eV, 1.8 at 3.5 eV and 1.6 at 5.1 eV. For light polarised across c, the ε₂ of the transitions between bands first reaches 1 at 1.77 eV. It stays under 1 from the plasmon up to 1.77 eV, which is a clear window of 0.72 eV.", "At 633 nm, depending on the polarisation, it reflects 11% across c and 16% along c, a contrast of 5 points.", "Between 0.5 and 5 eV, a small sphere of it in water absorbs with its most prominent peak at 0.81 eV, where its cross-section for each volume is 50 μm² per μm³ and ε is −3.3 + 1.1i for the polarisation that absorbs most. The sphere's plasmon needs ε₁ near −3.5 and a small ε₂.", "From 0.3 eV, the lowest energy that is looked at, to 0.96 eV the crystal is hyperbolic: ε₁ is negative for one polarisation and positive for another, and in both larger in size than ε₂. The loss matters least at 0.60 eV, where ε is −10 + 2.5i across c and 4.5 + 0.02i along c. Its upper end is set by the negative ε₁, and just beyond it ε is −0.77 + 0.85i across c.", "The remaining notes are on the crystal's structure and ground state.", "By the formula's charges, its Sb has a partly filled s shell, so in the real crystal those ions may split into two valences and open a gap. In our tests BaBiO₃, SrBiO₃ and BiO₂ were metals with one Bi site, but had gaps in lower forms with two."]}, "run_times": {"this_property": ["r²SCAN single point with independent-particle optics (9 atoms, 576 k-points, 93 bands, k·p interpolation between the k-points): 66 s on 4 vCPUs (Intel Xeon)."]}}